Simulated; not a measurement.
{"formula": "BaGeTeO6", "space_group": "P312", "property": "point defect", "of": {"defect": "N on O's site"}, "method": {"name": "r²SCAN supercell at one k-point, searched from several starting structures in PBEsol, corrected for its size, and set against HSE06's band edges", "program": "VASP 6.6.1, with our DFT code for the band edges and the permittivity, and pydefect 0.10.1 for the correction", "known_error": "Twenty-four acceptors' levels were 0.26 eV from measured ones on average, and mostly too deep; formation energies were 0.5 eV off for Schottky and Frenkel pairs, nearly all in halides, and a like calculation of neutral oxygen vacancies was 0.8 eV off."}, "notes": ["Charges from +1 to −1 were calculated, in a supercell of 72 atoms whose images lie 10.2 Å apart. There, at one mean-value k-point, away from Γ, VASP relaxed eleven defect structures with PBEsol, and then, with r²SCAN, the best at each charge that the defect held. A relaxation stops, often at its first step in the second functional, once it is predicted to gain under 4 meV more in the first or 8 meV in the second, and that gain is counted. One that runs out of steps may have up to 50 meV left. The size correction (after Kumagai and Oba) uses a static permittivity of 7.8 to 10.6 by axis.", "N₂ and O₂ are taken as no richer than at 1000 K and 1 bar, and all else is at 0 K.", "Each charge's spin was chosen at a k-point that splits degenerate levels, and in PBEsol unless another came close there, so a higher one may be the true one. Only the nearest neighbours are listed, so longer bonds may be left out. HSE06 often makes so wide a gap too narrow, by a few tenths of an eV or, in the widest, by over 2 eV, so levels may lie further from one edge or both than is given, and one just inside the true gap may be missed. The edges' error also passes into the formation energies of charged states, and of those with a shallow or localised carrier.", "The remaining notes are on the crystal's structure and ground state.", "The gap in r²SCAN is typically 20 to 30% too narrow, by our tests."], "caution": "Some of these results are doubtful; see the notes after them.", "structure": {"cell": {"a": 5.11, "c": 5.848}, "sites": [["Ba", "1a", 0, 0, 0], ["Ge", "1d", "1/3", "2/3", 0.5], ["Te", "1f", "2/3", "1/3", 0.5], ["O", "6l", 0.0039, 0.3885, 0.6856]], "relaxed_in": "r²SCAN", "starting_structure": "a calculated one, made by putting other elements into a structure from the Materials Project or the Crystallography Open Database and relaxing it with the learned potential PET-OMat"}, "values": {"host_band_gap_eV": 5.03, "stable_charges": [1, 0, -1], "transition_levels": [{"charges": "+1/0", "above_valence_band_eV": 1.4, "below_conduction_band_eV": 3.63}, {"charges": "0/-1", "above_valence_band_eV": 2.98, "below_conduction_band_eV": 2.04}], "formation_energy_with_fermi_level_at_valence_band_top_eV": {"+1": 2.85, "0": 4.25, "-1": 7.23}, "formation_energy_with_fermi_level_in_mid_gap_eV": 4.25, "growth_for_these_energies": {"favours_the_defect": "most", "chemical_potentials_from_elements_at_0_K_eV": {"N": -1.03, "O": -1.53}, "in_equilibrium_with": ["N₂ gas at 1000 K and 1 bar", "solid BaGe₄O₉ from the Materials Project", "solid Ba₃Te₄O₁₁ from the Materials Project"]}, "unpaired_electrons": {"+1": 2, "0": 1, "-1": 0}, "capture_of_a_carrier": {"charge_before": -1, "captures": "hole", "zero_phonon_line_eV": 2.98, "relaxation_energy_eV": 1.16, "mean_phonon_energy_meV": 59, "huang_rhys_factor": 19.7, "classical_barrier_to_nonradiative_capture_eV": 0.71, "emission_peak_if_radiative_eV": 1.82, "emission_width_at_300_K_eV": 0.68}}, "ground_state": {"method": "r²SCAN", "program": "our DFT code", "energy_above_hull_meV_per_atom": 0, "magnetic_order": "none"}, "notes_on_the_results": {"notes": ["Aligned by the mean electrostatic potential, HSE06's valence-band top lies 0.80 eV below r²SCAN's, and its conduction-band bottom 0.33 eV above r²SCAN's, whose gap is 3.89 eV with the supercell's settings. These values leave out spin–orbit coupling, which hardly changes the ground state's gap. Unless it is said below, a deep level stays put while those edges move, so its depth changes by that edge's shift.", "At a charge of −1, it has 1 Ge at 1.87 Å, 1 Te at 1.92 Å and 1 Ba at 2.64 Å, where O had 1 Ge at 1.91 Å, 1 Te at 1.93 Å and 1 Ba at 2.70 Å. At a charge of 0, with one unpaired electron and 82% of the atoms' spin on one N, it has 1 Ge at 1.95 Å, 1 Te at 2.02 Å and 1 Ba at 2.77 Å, where O had 1 Ge at 1.91 Å, 1 Te at 1.93 Å and 1 Ba at 2.70 Å. At a charge of +1, with two unpaired electrons and 71% of the atoms' spin on one N, it has 1 Ge at 2.02 Å, 1 Te at 2.07 Å, 1 O at 2.30 Å and 1 Ba at 2.92 Å, where O had 1 Ge at 1.91 Å, 1 Te at 1.93 Å, 1 O at 2.46 Å and 1 Ba at 2.70 Å.", "At a charge of −1 the defect can capture a hole from the valence-band top, which frees 2.98 eV. The atoms then move, by 3.1 amu^½ Å in mass-weighted distance, and give 1.16 eV to phonons, so the emission peaks at 1.82 eV. Of that relaxation, 0.41 eV is the correction for the cell's size, mostly for the ions' polarisation beyond it. The motion and its forces are only those within the cell. By the forces that set off that motion, the phonons' mean energy is 59 meV, and so the Huang–Rhys factor is 20. That makes the band 0.62 eV wide at half its height in the cold, and 0.68 eV at 300 K. The two states' parabolas cross 0.71 eV up, which is the classical barrier to capture without light. Any error in HSE06's gap passes into these energies. Stiff modes rule the phonons' mean energy, so the Huang–Rhys factor is a lower bound. The hole is taken from its band's edge, though by this method it first traps itself in this crystal, by 0.95 eV, which would lower the zero-phonon line by as much. In our tests in GaN, this method's emission peaks were 0.15 to 0.9 eV too low.", "Another form of this crystal is 3 meV per atom lower, so this one may be unstable to a distortion that this supercell can't hold."]}, "run_times": {"this_property": ["Our DFT code, r²SCAN single point (9 atoms, 81 k-points): 8 s on 4 vCPUs (Intel Xeon).", "Our DFT code, HSE06 single point with band energies (9 atoms, 4×4×4 k-mesh, bands at 1 k-point): 23 s on 16 vCPUs (AMD EPYC).", "Our DFT code, r²SCAN single point with band energies (9 atoms, 180 k-points, bands at 4 k-points): 15 s on 4 vCPUs (AMD EPYC).", "Our DFT code, r²SCAN DFPT Γ-point phonons, permittivity and Born charges with their ground state (9 atoms, 81 k-points, further k-points of its own for the field's response): 20 s on 16 vCPUs (AMD EPYC).", "pydefect, finite-size charge corrections, 11 runs: 2 to 3 s each on 4 vCPUs, summing to 27 s.", "Its runs, timed or not, include those on the perfect crystal, and any on an element, but not those behind its hull of competing phases."]}}